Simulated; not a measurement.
{"film": "amorphous La₂O₃", "guest": "Rh", "charge": "+1", "method": "Plane-wave PAW DFT in our DFT code, at Γ, in fixed periodic cells with one added atom of the guest. Many starts were proposed by a learned potential, and r²SCAN found every structure here, with a cutoff of 330 eV, coarse grids and a held total spin. Energies are single points at those structures, with a free spin and the program's search for lower electronic states, in r²SCAN, r²SCAN+rVV10 and PBEsol at 570 eV, and in HSE06 and DD-PBE0 at 510 eV. (The cutoffs are smooth, and the program's warnings quote their upper ends, 10% higher.) Another method may prefer another site, spin or path than r²SCAN's. DD-PBE0 is PBE0 with 1/ε∞ of exact exchange, here 0.24. A full shell with a wide gap was tested for a magnetic state only in r²SCAN. There is no spin–orbit coupling, and no thermal or zero-point term. A cell's highest filled and lowest empty Kohn–Sham levels are given where they lie at the guest, shifted for its images, which can put them outside the gap.", "cells": "The film is modelled by 6 periodic cells, with no surface, which were chosen from 9 for a low energy and a wide gap. First the learned potential PET-MAD-S 1.6 quenched them from the melt at a median rate of about 400 K/ps, with springs to keep hot anions from pairing. r²SCAN, in an earlier build of our DFT code, then aged each by keeping whichever of over 100 local disturbances lowered it, and r²SCAN+rVV10 relaxed it to zero stress. This record uses 2 of them. Cell 2 is left out, as its film partly crystallised during the searches.", "check_against_measurements": "This film and charge haven't been checked. In the method's main check, which it missed, singly charged ions' barriers in SiO₂ and As₂Se₃ were about a quarter too low. Six looser comparisons were from 56% too low to 31% too high, and four disputed or doubtful measurements were missed by factors of 2 to 9.", "known_errors": "Cells' barriers scatter by a median 21% of their mean. A missed chain leaves a barrier too high, and a missed site too low. Searched twice as hard from another seed, 11 barriers under 2.8 eV moved by a mean of 7% (37% at worst). Higher ones are usually too high: 11 moved by a mean of 12% (39% at worst), mostly downwards. The RPA, at r²SCAN's structures, differed from 113 full shells' barriers by a mean of 4%, and VASP's r²SCAN from 14 barriers by 1%. In cells four times as large, 9 barriers at charge +1 moved by a mean of 1.4%, and 3 other saddles weren't found again. Real films have rarer and deeper traps, and other defects, than a few small cells do.", "film_alone": {"atoms_in_a_cell": {"La": 42, "O": 63}, "density_g_per_cm3": 6.2, "r²SCAN_permittivity_at_Γ_as_a_median_of_three_cells": {"static": 26.45, "optical": 4.24}, "gap_at_Γ_eV": {"r²SCAN": 3.77, "r²SCAN+rVV10": 3.68, "PBEsol": 3.3, "HSE06": 4.79, "DD-PBE0": 5.44}}, "definitions": "A cell's barrier is the highest top on the lowest chain of hops found that takes the guest from its lowest site to a site at least 10 Å away, and counts from the lowest site. The search, in r²SCAN, pulled the guest from the low sites in many directions, ran elastic bands between some of them, converged the saddles that mattered, and relaxed to both sides of each. The other methods were run only at the first site and r²SCAN's one or two highest tops, so they can miss their own highest. It's that atom's own barrier, with no field and no other defect. The charge is the whole cell's, and the barrier has no correction for its images. The film's strain energy is that of its atoms as they stand, with the guest taken away, over the untouched film. Its lasting change compares the last site with the first, each emptied and relaxed. Two of the film's atoms count as bonded up to 0.33 Å over their covalent radii's sum, unless both are Si, Ge, B or P and they share two or more N, O or C neighbours. A bond is listed as broken or made only if their distance also changes by over 0.5 Å, and a metal's contacts with metals, Si or Ge aren't listed.", "this_charge's_mean_energy_over_the_stablest_at_mid-gap_eV": {"r²SCAN": 0.0, "HSE06": 0.0}, "methods_spread_percent_of_r²SCAN's": 7, "methods_agree_on_the_cells'_order": true, "by_cell": {"cell 1": {"search": "7 paths that a learned potential proposed, 341 pulls and 19 bands met 218 sites and 52 converged saddles, in 24,568 force calls, of which the last 4,591 gained little or nothing.", "r²SCAN": {"lowest_site": {"film's_bonds_changed": {"broken": {"La–O": 36}, "made": {"La–O": 42}}, "neighbours_Å": "O 2.03, O 2.07, O 2.12, O 2.15, La 2.79, La 2.97", "guest's_Bader_charge_e": 0.44, "cell's_moment_μB": 0, "highest_filled_level": {"over_the_film's_valence_edge_eV": 1.11, "share_on_the_guest": 0.61}, "lowest_empty_level": {"over_the_film's_valence_edge_eV": 3.68, "share_on_the_guest": 0.35}, "film's_strain_energy_eV": 0.82, "atoms_within_3.6_Å_of_the_guest_xyz": "O 0.54 1.55 1.20; O -0.20 -1.27 1.62; O -0.65 -1.48 -1.36; O 0.57 1.33 -1.59; La -2.09 0.60 -1.76; O 2.31 -1.13 -1.27; La 2.82 0.93 -0.16; La 1.33 -2.84 0.10; La -1.09 1.05 2.77; La -0.48 3.16 -0.36; La -2.58 -1.84 0.84; La 1.09 -0.46 -3.23"}, "highest_top": {"distance_from_the_lowest_site_Å": 3.0, "film's_bonds_changed_since_then": {"broken": {"La–O": 7}, "made": {"La–O": 7}}, "neighbours_Å": "O 2.02, O 2.04, O 2.04, La 2.70, La 2.82, La 2.87", "guest's_Bader_charge_e": 0.35, "cell's_moment_μB": 0, "highest_filled_level": {"over_the_film's_valence_edge_eV": 0.87, "share_on_the_guest": 0.53}, "lowest_empty_level": {"over_the_film's_valence_edge_eV": 2.07, "share_on_the_guest": 0.53}, "film's_strain_energy_eV": 1.96}, "hops": [{"top_eV": 2.22, "next_site_eV": 0.85, "neighbours_there_Å": "O 1.98, O 2.10, O 2.12, O 2.17, La 2.84, La 2.92, La 3.15", "guest_moves_Å": 1.9, "film's_largest_move_Å": 1.5, "lesser_sites_passed": 1}, {"top_eV": 2.77, "neighbours_at_the_top_Å": "O 2.00, O 2.07, O 2.14, O 2.48, La 2.79, La 2.83, La 2.89", "next_site_eV": 1.83, "guest_moves_Å": 1.6, "film's_largest_move_Å": 1.9, "lesser_sites_passed": 2}, {"neighbours_at_the_top_Å": "O 2.02, O 2.04, O 2.04, La 2.70, La 2.82, La 2.87", "next_site_eV": 1.25, "guest_moves_Å": 1.9, "film's_largest_move_Å": 1.7, "lesser_sites_passed": 1}, {"top_eV": 2.25, "neighbours_at_the_top_Å": "O 1.95, O 1.96, O 2.05, La 2.75", "next_site_eV": 0.6, "neighbours_there_Å": "O 2.01, O 2.08, O 2.10, O 2.19, La 2.83, La 2.94", "guest_moves_Å": 2.4, "film's_largest_move_Å": 1.3, "lesser_sites_passed": 1}, {"top_eV": 2.08, "neighbours_at_the_top_Å": "O 1.97, O 2.10, O 2.10, La 2.86, La 2.92, La 2.95, La 3.08", "next_site_eV": 0.91, "guest_moves_Å": 3.3, "film's_largest_move_Å": 1.3, "lesser_sites_passed": 7}, {"top_eV": 2.16, "top_is": "the highest point of a pull or a band, as no saddle converged", "neighbours_at_the_top_Å": "O 1.96, O 2.03, O 2.07", "next_site_eV": 1.4, "neighbours_there_Å": "O 2.03, O 2.11, O 2.12, O 2.15, La 2.95, La 3.07", "guest_moves_Å": 1.8, "film's_largest_move_Å": 2.1, "lesser_sites_passed": 3}], "film's_bonds_changed_at_the_end": {"broken": {"La–O": 30}, "made": {"La–O": 25}}, "lasting_change_in_the_film_eV": 1.38}}}, "doubts": ["Some of these results are doubtful; see the notes after them."], "notes_on_the_results": {"doubts": ["In cell 1 the guest leaves the film damaged, so a lower way probably exists, which may be a collective one."]}, "run_times": ["further relaxations at one charge, in r²SCAN at the searches' cutoff, in our DFT code, 2 runs (106 atoms): 2,390 to 5,167 s each on 16 vCPUs (Intel Xeon, Intel Xeon 6975P-C).", "a stretch of the search for hops, in r²SCAN at the searches' cutoff, in our DFT code, 5 runs (106 atoms): 5,267 to 9,871 s each on 16 vCPUs (AMD EPYC, Intel Xeon).", "searches for saddles and their ends with a learned potential, and not DFT, 4 runs (106 atoms): 290 to 798 s each on one shared H100.", "saddles from proposed paths, in r²SCAN at the searches' cutoff, in our DFT code, 2 runs (106 atoms): 5,270 to 11,964 s each on 16 vCPUs (AMD EPYC, Intel Xeon).", "a stretch of the search for hops, in r²SCAN at the searches' cutoff, in our DFT code, 3 runs (106 atoms): 527 to 855 s each on one H100.", "bands that could complete a lower chain, in r²SCAN at the searches' cutoff, in our DFT code, 2 runs (106 atoms): 24 to 51 s each on one H100.", "single points in r²SCAN, with the search for lower states, in our DFT code, 8 runs (105 to 106 atoms): 345 to 2,141 s each on 8 vCPUs (AMD EPYC, AMD EPYC 9755, Intel Xeon).", "single points in r²SCAN, then r²SCAN+rVV10, then PBEsol, with the search for lower states, in our DFT code, 6 runs (106 atoms): 462 to 3,559 s each on 8 vCPUs (AMD EPYC 9755, Intel Xeon, Intel Xeon 6975P-C).", "single points in HSE06, then DD-PBE0, with the search for lower states, in our DFT code, 6 runs (106 atoms): 41 to 129 s each on one H100.", "relaxations of the film with the guest taken out, in r²SCAN at the searches' cutoff, in our DFT code, 2 runs (105 atoms): 672 to 3,351 s each on 4 vCPUs (AMD EPYC 9755, Intel Xeon)."]}